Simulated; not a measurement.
{"formula": "Ca2MgMoO6", "space_group": "C2/m", "property": "orbital make-up of the electronic states", "method": {"name": "r²SCAN, with Löwdin's projections of the states", "program": "our DFT code", "known_error": "In our tests on 61 crystals, our DFT code and VASP agreed within 0.05 eV on a centre and 1 point on a share nine times in ten, but another choice of orbitals often changes a share by 10 to 60% of itself, and typically moves a centre by 0.1 eV, or by 0.3 for an early metal's d and 0.7 for a metal's p."}, "notes": ["Our DFT code projects the states on free atoms' orbitals, made orthogonal by Löwdin's method, and our own script averages over energy, so counts and shares are approximate.", "A shell's centre is the mean energy of the middle 80% of its filled states, over all its element's atoms, and its marks are the means around their 10% and 90% points. Its count includes its share of the bonds, so a formally empty shell has one too.", "What a shell has below the lowest energy that is counted, as in the 2s bands of N, O and F, is left out, so its count can be short.", "Energies are from the valence-band top, and states are counted down to −12 eV. A shell may have gaps between its marks, so its centre is a mean and needn't be a level. Weight in a distant band can pull a mark far out, and the centre too.", "The shares of the highest filled and the lowest empty state are means over any states that are degenerate with them. Those within 0.3 eV can differ, since a flatter band nearby can outweigh that state.", "The rest of the states lies in shells that aren't named, such as most elements' outer s, or in no orbital, as between the atoms. Most metals' empty p shells aren't projected on, so their neighbours' counts and shares take in part of that weight.", "The empty d shell of Ca is projected on for the shares, and not for the counts.", "The d shell of Ca is wide enough to take in part of the neighbours' states, so its weight in the filled states can be too high.", "The remaining notes are on the crystal's structure and ground state.", "The gap in r²SCAN is typically 20 to 30% too narrow, by our tests."], "values": {"filled_shells": {"Mo 4d": {"electrons_per_atom": 3.3, "centre_eV": -4.21, "lower_mark_eV": -4.9, "upper_mark_eV": -3.1}, "O 2p": {"electrons_per_atom": 5.1, "centre_eV": -1.97, "lower_mark_eV": -4.4, "upper_mark_eV": -0.4}}, "shares_within_0.3_eV_of_the_valence_band_top_percent": {"O 2p": 96, "Ca 3d": 2, "the rest": 1}, "shares_within_0.3_eV_of_the_conduction_band_bottom_percent": {"Mo 4d": 62, "O 2p": 27, "Ca 3d": 5, "the rest": 6}, "shares_of_the_highest_filled_state_percent": {"O 2p": 96, "Ca 3d": 3, "the rest": 1}, "shares_of_the_lowest_empty_state_percent": {"Mo 4d": 66, "O 2p": 20, "Ca 3d": 6, "the rest": 8}}, "structure": {"cell": {"a": 9.425, "b": 5.474, "c": 5.479, "beta": 125.19}, "sites": [["Ca", "4i", 0.2498, 0, 0.7332], ["Mg", "2a", 0, 0, 0], ["Mo", "2d", 0, 0.5, 0.5], ["O", "4i", 0.2617, 0, 0.1668], ["O", "8j", 0.052, 0.2561, 0.312]], "relaxed_in": "r²SCAN", "starting_structure": "a calculated one from the Alexandria database"}, "ground_state": {"method": "r²SCAN", "program": "our DFT code", "energy_above_hull_meV_per_atom": 20, "magnetic_order": "none"}, "notes_on_the_results": {"notes": ["The remaining notes are on the crystal's structure and ground state.", "Another structure of this formula, one from Alexandria in space group P2_1/c, lies 20 meV per atom below the crystal."]}, "run_times": {"this_property": ["Our DFT code, r²SCAN single point with density of states, 2 runs (10 atoms, 7×7×7 k-mesh, 14×14×14 k-mesh for the density of states): 21 to 26 s each on 16 vCPUs (AMD EPYC).", "Of these, the runs added for the analysis of the shells (methods run: r²SCAN) used 5.6 vCPU-minutes.", "Of these, the runs added for the analysis of the band edges (methods run: r²SCAN) used 6.9 vCPU-minutes.", "A calculation may also rest on runs that weren't added for it."]}}